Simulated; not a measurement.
{"formula": "Ba2Pd3In5", "space_group": "Ibam", "property": "relaxed structure and formation energy", "method": {"name": "r²SCAN", "program": "dft", "known_error": "On alloys and other crystals with few anions or none in our tests, it missed measured formation enthalpies by 0.05 eV per atom and volumes by 1.5% on average. Its competing phases and elements may have used any of our builds. Put on one zero, their energies agreed within 0.13 meV per atom in nine of ten, but about one magnetic run in fifty ended in another state."}, "notes": ["A learned potential took the relaxation's first steps, and DFT finished it. No distortion of lower symmetry was looked for, except any that an order of spins or orbitals brings, so the crystal may be unstable against one.", "The hull is built from a list of measured and predicted phases of these elements, in the same method. Most of those were relaxed by a learned potential and then loosely by DFT, which in a few left the potential's cell as it was.", "In our tests the cohesive energies of 22 transition metals missed by 0.4 eV per atom on average, and a compound carries its elements' errors in proportion.", "The states at the Fermi level are averaged over about 0.1 eV.", "A label such as Pd1 counts that element's sites, in the structure's order.", "The formation energy is relative to bcc Ba, fcc Pd (ferromagnetic in r²SCAN, unlike the real metal; the moments lower that metal by about 10 meV per Pd atom) and tetragonal In.", "Our list of phases has no other structure of this formula, so none was compared."], "values": {"formation_energy_eV_per_atom": -0.634, "energy_above_hull_meV_per_atom": 32, "cohesive_energy_eV_per_atom": 3.47, "band_gap_eV": 0.0, "states_at_fermi_level_per_eV_per_atom": 0.56, "unenhanced_sommerfeld_coefficient_mJ_per_K2_per_mol_of_atoms": 1.32, "density_g_per_cm3": 7.45, "volume_Å3_per_atom": 26.04, "magnetic_order": "none", "dimensions_of_bonding": 3, "is_polar": false, "nearest_neighbours_Å": {"Pd–In": 2.71, "Ba–Pd": 3.55}, "neighbours": {"Ba": "6 Pd at 3.55 to 3.81 Å and 11 In at 3.62 to 3.94 Å", "Pd1": "4 In at 2.75 Å, 2 Pd at 3.39 Å and 4 Ba at 3.55 Å", "Pd2": "5 In (1 at 2.71, 2 at 2.73 and 2 at 2.76 Å) and 4 Ba (1 at 3.64, 2 at 3.69 and 1 at 3.81 Å)", "In1": "4 Pd at 2.76 Å, 4 In (2 at 3.17 and 2 at 3.39 Å) and 4 Ba at 3.78 Å [distorted cuboctahedron]", "In2": "2 Pd at 2.73 Å (110° apart), 5 In (2 at 3.02, 1 at 3.17 and 2 at 3.39 Å) and 4 Ba (2 at 3.67 and 2 at 3.73 Å)", "In3": "3 Pd (1 at 2.71 and 2 at 2.75 Å), 2 In at 3.02 Å and 5 Ba at 3.62 to 3.94 Å"}, "lowest_mixture_of_other_formulas": [{"formula": "BaPdIn2", "space_group": "Cmcm", "share_of_atoms": 0.733, "formation_energy_eV_per_atom": -0.685, "structure_is_from": "the Materials Project"}, {"formula": "Pd2In3", "space_group": "P-3m1", "share_of_atoms": 0.167, "formation_energy_eV_per_atom": -0.556, "structure_is_from": "the Materials Project"}, {"formula": "BaPd3In2", "space_group": "P6mm", "share_of_atoms": 0.1, "formation_energy_eV_per_atom": -0.707, "structure_is_from": "our own calculations"}], "energy_above_that_mixture_meV_per_atom": 32}, "structure": {"cell": {"a": 11.013, "b": 13.938, "c": 6.785}, "sites": [["Ba", "8j", 0.2358, 0.1238, 0], ["Pd", "4a", 0, 0, 0.25], ["Pd", "8j", 0.132, 0.3843, 0], ["In", "4b", 0.5, 0, 0.25], ["In", "8g", 0, 0.2723, 0.25], ["In", "8j", 0.1221, 0.8785, 0]], "relaxed_in": "r²SCAN", "before_relaxation": {"source": "a calculated one from the Alexandria database", "space_group": "Ibam", "cell": {"a": 11.152, "b": 13.991, "c": 6.837}, "sites": [["Ba", "8j", 0.238, 0.1245, 0], ["Pd", "4a", 0, 0, 0.25], ["Pd", "8j", 0.1313, 0.3832, 0], ["In", "4b", 0.5, 0, 0.25], ["In", "8g", 0, 0.2694, 0.25], ["In", "8j", 0.1243, 0.8799, 0]]}}, "notes_on_the_results": {"notes": ["The relaxed crystal is itself among the listed phases, one from Alexandria.", "No lower state came from starting with parallel spins."]}, "run_times": {"relaxation_and_ground_state": ["The learned potential PET-MAD, first guess at the structure, which DFT may not use (20 atoms): 10 s on 4 vCPUs (AMD EPYC).", "r²SCAN single point, 5 runs (20 atoms): from 14 s (72 k-points, light settings) to 99 s (192 k-points) on 4 vCPUs, summing to 4.0 min.", "r²SCAN relaxation (20 atoms, 96 k-points, 5 steps): 4 s on one H100 GPU.", "r²SCAN single point with band energies (20 atoms, 96 k-points, bands at 101 k-points): 2.6 min on 4 vCPUs (Intel Xeon Platinum 8259CL).", "Together these used 27 vCPU-minutes and 4 s of an H100."]}}